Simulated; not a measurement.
{"formula": "Cu7Ag", "space_group": "Cmmm", "property": "relaxed structure and formation energy", "method": {"name": "r²SCAN", "program": "dft", "known_error": "On alloys and other crystals with few anions or none in our tests, it missed measured formation enthalpies by 0.05 eV per atom and volumes by 1.5% on average. Its competing phases and elements may have used any of our builds. Put on one zero, their energies agreed within 0.13 meV per atom in nine of ten, but about one magnetic run in fifty ended in another state."}, "notes": ["A learned potential took the relaxation's first steps, and DFT finished it. No distortion of lower symmetry was looked for, except any that an order of spins or orbitals brings, so the crystal may be unstable against one.", "The hull is built from a list of measured and predicted phases of these elements, in the same method. Most of those were relaxed by a learned potential and then loosely by DFT, which in a few left the potential's cell as it was.", "In our tests the cohesive energies of 22 transition metals missed by 0.4 eV per atom on average, and a compound carries its elements' errors in proportion.", "The states at the Fermi level are averaged over about 0.1 eV.", "A label such as Cu1 counts that element's sites, in the structure's order.", "The formation energy is relative to fcc Cu and fcc Ag."], "structure": {"cell": {"a": 5.258, "b": 14.153, "c": 2.625}, "sites": [["Cu", "2a", 0, 0, 0], ["Cu", "4i", 0, 0.254, 0], ["Cu", "8q", 0.2368, 0.1312, 0.5], ["Ag", "2b", 0.5, 0, 0]], "relaxed_in": "r²SCAN", "before_relaxation": {"source": "a calculated one from the Open Quantum Materials Database", "space_group": "Cmmm", "cell": {"a": 5.315, "b": 14.224, "c": 2.659}, "sites": [["Cu", "2a", 0, 0, 0], ["Cu", "4i", 0, 0.2541, 0], ["Cu", "8q", 0.2364, 0.131, 0.5], ["Ag", "2b", 0.5, 0, 0]]}}, "values": {"formation_energy_eV_per_atom": 0.057, "energy_above_hull_meV_per_atom": 57, "cohesive_energy_eV_per_atom": 3.71, "band_gap_eV": 0.0, "states_at_fermi_level_per_eV_per_atom": 0.3, "unenhanced_sommerfeld_coefficient_mJ_per_K2_per_mol_of_atoms": 0.72, "density_g_per_cm3": 9.4, "volume_Å3_per_atom": 12.21, "magnetic_order": "none", "dimensions_of_bonding": 3, "is_polar": false, "nearest_neighbours_Å": {"Cu–Cu": 2.49, "Ag–Ag": 2.62}, "neighbours": {"Cu1": "10 Cu (8 at 2.59 and 2 at 2.62 Å) and 2 Ag at 2.63 Å [cuboctahedron]", "Cu2": "12 Cu (8 at 2.51, 2 at 2.62 and 2 at 2.63 Å) [cuboctahedron]", "Cu3": "10 Cu at 2.49 to 2.77 Å and 2 Ag at 2.66 Å [cuboctahedron]", "Ag": "2 Ag at 2.62 Å and 10 Cu (2 at 2.63 and 8 at 2.66 Å) [cuboctahedron]"}, "lowest_mixture_of_other_formulas": [{"formula": "Cu", "share_of_atoms": 0.875}, {"formula": "Ag", "share_of_atoms": 0.125}], "energy_above_that_mixture_meV_per_atom": 57}, "notes_on_the_results": {"notes": ["Another structure of this formula, one from OQMD in space group Pmmm, lies 6 meV per atom below the crystal. That structure has a formation energy of 0.051 eV per atom and 12.2 Å³ per atom, and is listed with 8 atoms in its primitive cell. On its own mesh of k-points, that structure's gap is zero in r²SCAN.", "No lower state came from starting with parallel spins."]}, "run_times": {"relaxation_and_ground_state": ["The learned potential PET-MAD, first guess at the structure, which DFT may not use (8 atoms): 13 s on 4 vCPUs (AMD EPYC).", "r²SCAN single point, 5 runs (8 atoms): from 11 s (360 k-points, light settings) to 25 s (880 k-points) on 4 vCPUs (AMD EPYC), summing to 81 s.", "r²SCAN relaxation, 2 runs (8 atoms): 10 s (400 k-points, 10 steps) and 17 s (880 k-points, 5 steps) on 16 vCPUs (AMD EPYC).", "r²SCAN single point with band energies (8 atoms, 440 k-points, bands at 382 k-points): 11 s on 16 vCPUs (AMD EPYC).", "Together these used 16 vCPU-minutes."]}}